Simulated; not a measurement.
{"formula": "Ba7CaIr2O12", "space_group": "R32", "property": "electric field gradients and quadrupole couplings", "method": {"name": "r²SCAN", "program": "dft", "known_error": "These runs use the DFT code's usual PAW data, as the ground state did."}, "notes": ["The gradients are for atoms at rest. Vzz is the tensor's principal value of largest size. A coupling is the size of eQVzz/h, for the isotope's tabulated quadrupole moment Q (Stone, IAEA, INDC(NDS)-0833, 2021). A site's number counts its element's sites in the structure's order.", "Spin–orbit coupling is left out, which can move the gradients at and beside Ir. In our tests it moved some heavy elements' by next to nothing, and Bi's in Bi₂Se₃ by over half.", "The gradient at Ir depends on how its open d shell is filled, which spin–orbit coupling, left out here, can change. In our tests on four salts of Fe with nearly degenerate d orbitals, the splittings were mostly 1.6 to 3 times too large.", "The remaining notes are on the crystal's structure and ground state.", "The magnetic orders were compared without spin–orbit coupling, which is strong on Ir, and can change which is lowest.", "r²SCAN can choose the wrong magnetic order, or give one to a crystal that really has none."], "caution": "The crystal's structure or ground state is in some doubt; see the notes after the results.", "structure": {"cell": {"a": 10.262, "c": 12.195}, "sites": [["Ba", "3a", 0, 0, 0], ["Ba", "9d", 0.3645, 0, 0], ["Ba", "9e", 0.6385, 0, 0.5], ["Ca", "3b", 0, 0, 0.5], ["Ir", "6c", 0, 0, 0.2583], ["O", "18f", 0.0202, 0.1739, 0.1599], ["O", "18f", 0.0192, 0.8495, 0.6406]], "relaxed_in": "r²SCAN", "starting_structure": "a guess, made by putting other elements into another crystal's structure, and relaxing or resizing it with learned potentials"}, "values": {"sites": {"Ba1": {"Vzz_1e21_V_per_m2": -45.5, "asymmetry": 0.01, "isotope": "137Ba", "quadrupole_coupling_size_MHz": 259, "highest_NQR_line_MHz": 130}, "Ba2": {"Vzz_1e21_V_per_m2": -19.5, "asymmetry": 0.07, "isotope": "137Ba", "quadrupole_coupling_size_MHz": 111, "highest_NQR_line_MHz": 55.6}, "Ba3": {"Vzz_1e21_V_per_m2": 14.7, "asymmetry": 0.64, "isotope": "137Ba", "quadrupole_coupling_size_MHz": 83.8, "highest_NQR_line_MHz": 44.7}, "Ca": {"Vzz_1e21_V_per_m2": -5.78, "asymmetry": 0.06, "isotope": "43Ca", "quadrupole_coupling_size_MHz": 5.7, "highest_NQR_line_MHz": 1.22}, "Ir": {"Vzz_1e21_V_per_m2": -28.3, "asymmetry": 0.35, "Vzz_axis": "at 74° to its shortest bond (to O)", "isotope": "191Ir", "quadrupole_coupling_size_MHz": 558, "highest_NQR_line_MHz": 285}, "O1": {"Vzz_1e21_V_per_m2": 10.4, "asymmetry": 0.22, "isotope": "17O", "quadrupole_coupling_size_MHz": 6.41, "highest_NQR_line_MHz": 1.9}, "O2": {"Vzz_1e21_V_per_m2": 9.44, "asymmetry": 0.08, "isotope": "17O", "quadrupole_coupling_size_MHz": 5.84, "highest_NQR_line_MHz": 1.75}}}, "ground_state": {"method": "r²SCAN", "program": "dft", "energy_above_hull_meV_per_atom": 8, "magnetic_order": "ferromagnetic", "kind_of_order_is_decided_in_this_method": false}, "notes_on_the_results": {"notes": ["By Löwdin's projections in the DFT code, Ir's d orbitals hold 7.07 electrons, and dxy + dx²−y² − (dxz + dyz)/2 − dz² is −0.48, with z along the axis of Vzz. These counts move charge from anions to cations, so they compare only between sites with like neighbours, and to about 0.03 electron. A positive imbalance makes Vzz more positive, but uneven p orbitals, which aren't counted, often outweigh it.", "The gradient at Ir is less sure than the known error says.", "The gradients are those of the magnetic state, whose order, uneven filling of the orbitals or slight distortion can give a site a gradient or an asymmetry that the structure's symmetry forbids. Where it makes a site's atoms differ, the largest is given. Vzz runs from −19.5 to −17.6 at Ba2, from +8.8 to +10.4 at O1 and from +8.04 to +9.44 at O2. An NQR line leaves out the hyperfine field of that order, which would split it.", "The remaining notes are on the crystal's structure and ground state.", "The magnetic order is undecided, since the lowest states are too close to rank with confidence.", "The gap depends on the order: in r²SCAN and on the same k-points, another state, with opposed spins and no net moment, has a gap that is 0.19 eV wider.", "A distortion to a lower symmetry strains the crystal by up to 0.6% and shifts atoms by up to 0.04 Å, which is averaged out in the structure that is given.", "Without a U, the gap in r²SCAN of a compound with moments on an open d shell can be several times too narrow.", "We don't give the band gap with spin–orbit coupling, which is in doubt."]}, "run_times": {"this_property": ["r²SCAN single point with electric field gradients (22 atoms, 108 k-points, spin-polarised): 2.9 min on 4 vCPUs (Intel Xeon).", "r²SCAN single point (22 atoms, 108 k-points, spin-polarised): 79 s on 16 vCPUs (AMD EPYC).", "Together these used 33 vCPU-minutes."]}}